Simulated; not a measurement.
{"formula": "Sb2TeS2", "space_group": "C2/m", "property": "band gap", "method": {"name": "HSE06, without phonons or spin–orbit coupling, but for the values that name the coupling", "program": "dft", "known_error": "In our tests on 27 semiconductors to which it gave under 1 eV, HSE06 missed the measured gap by 0.2 eV on average."}, "notes": ["HSE06's band edges were sought on its k-mesh, at points where the ground state's bands lie at or near their edges, and where its own levels pointed to a narrower gap. So a place that symmetry doesn't fix is usually taken from those bands, and is only rough.", "The change that spin–orbit coupling makes to the gap is from HSE06 made self-consistent with it.", "In our tests on 16 gaps under 4 eV, HSE06 with the coupling was 0.2 eV narrower than measured on average, and it can be 1 eV narrower in an ionic crystal.", "Coordinates of k are in the reciprocal axes of the conventional cell."], "caution": "The crystal's structure or ground state is in some doubt; see the notes after the results.", "values": {"band_gap_eV": 0.91, "gap_type": "indirect, but nearly direct", "valence_top_at": "zone-boundary point k = (1, 0, −0.5)", "conduction_bottom_at": "near k = (0.27, 0, 0.37)", "least_direct_gap_eV": 0.92, "least_direct_gap_at": "near k = (0.27, 0, 0.37)", "band_gap_with_spin_orbit_eV": 0.72, "gap_type_with_spin_orbit": "indirect", "least_direct_gap_with_spin_orbit_eV": 0.75}, "structure": {"cell": {"a": 20.383, "b": 3.92, "c": 8.833, "beta": 121.27}, "sites": [["Sb", "4i", 0.1386, 0, 0.3839], ["Sb", "4i", 0.3423, 0, 0.1831], ["Te", "4i", 0.2728, 0, 0.7183], ["S", "4i", 0.0875, 0, 0.8503], ["S", "4i", 0.4202, 0, 0.5122]], "relaxed_in": "r²SCAN+rVV10", "starting_structure": "a calculated one from the Alexandria database"}, "ground_state": {"method": "r²SCAN+rVV10", "program": "dft", "energy_above_hull_meV_per_atom": 115, "band_gap_eV": 0.62, "band_gap_with_spin_orbit_eV": 0.48, "magnetic_order": "none"}, "notes_on_the_results": {"notes": ["The remaining notes are on the crystal's structure and ground state.", "The crystal's relaxation moved far from the starting structure.", "Another structure of this formula, one built by analogy with a form of Sb₂TeSe₂, in space group R3m, whose strongest bonds, judged by their lengths, form layers, lies 72 meV per atom below the crystal."]}, "run_times": {"this_property": ["HSE06 single point with band energies, 2 runs (10 atoms): 15 s (15 k-points, bands at 4 k-points) and 22 s (60 k-points, bands at 5 k-points) on 16 vCPUs (AMD EPYC).", "HSE06+SOC single point with band energies (10 atoms, 15 k-points, bands at 4 k-points): 61 s on 16 vCPUs (AMD EPYC).", "Together these used 26 vCPU-minutes."]}}